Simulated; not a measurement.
{"film": "borophosphosilicate glass with three B and two P to 14 Si", "guest": "Zn", "charge": "0", "method": "Plane-wave PAW DFT in our DFT code, at Γ, in fixed periodic cells with one added atom of the guest. Many starts were proposed by a learned potential, and r²SCAN found every structure here, with a cutoff of 330 eV, coarse grids and a held total spin. Energies are single points at those structures, with a free spin and the program's search for lower electronic states, in r²SCAN, r²SCAN+rVV10 and PBEsol at 570 eV, and in HSE06 and DD-PBE0 at 510 eV. (The cutoffs are smooth, and the program's warnings quote their upper ends, 10% higher.) Another method may prefer another site, spin or path than r²SCAN's. DD-PBE0 is PBE0 with 1/ε∞ of exact exchange, here 0.46. A full shell with a wide gap was tested for a magnetic state only in r²SCAN. There is no spin–orbit coupling, and no thermal or zero-point term. A cell's highest filled and lowest empty Kohn–Sham levels are given where they lie at the guest, shifted for its images, which can put them outside the gap.", "cells": "The film is modelled by 5 periodic cells, with no surface, which were chosen from 12 for a low energy and a wide gap. Each was built from chosen groups, with no dangling bond, by Wooten, Winer and Weaire's bond switching on our own rough springs, at a chosen 2.18 g/cm³, so its chemistry is assumed, and a deposited film has more defects. The learned potential PET-MAD-S 1.6 then relaxed each, with or without a brief anneal, and kept whichever of 40 or more local disturbances lowered it, and r²SCAN+rVV10 relaxed it to zero stress. This record uses 2 of them.", "check_against_measurements": "This film and charge haven't been checked. In the method's main check, which it missed, singly charged ions' barriers in SiO₂ and As₂Se₃ were about a quarter too low. Six looser comparisons were from 56% too low to 31% too high, and four disputed or doubtful measurements were missed by factors of 2 to 9.", "known_errors": "Cells' barriers scatter by a median 21% of their mean. A missed chain leaves a barrier too high, and a missed site too low. Searched twice as hard from another seed, 11 barriers under 2.8 eV moved by a mean of 7% (37% at worst). Higher ones are usually too high: 11 moved by a mean of 12% (39% at worst), mostly downwards. The RPA, at r²SCAN's structures, differed from 113 full shells' barriers by a mean of 4%, and VASP's r²SCAN from 14 barriers by 1%. In cells four times as large, 9 barriers at charge +1 moved by a mean of 1.4%, and 3 other saddles weren't found again. Real films have rarer and deeper traps, and other defects, than a few small cells do.", "film_alone": {"atoms_in_a_cell": {"Si": 28, "B": 6, "P": 4, "O": 75}, "density_g_per_cm3": 2.26, "r²SCAN_permittivity_at_Γ_as_a_median_of_three_cells": {"static": 3.95, "optical": 2.19}, "gap_at_Γ_eV": {"r²SCAN": 5.89, "r²SCAN+rVV10": 5.76, "PBEsol": 5.25, "HSE06": 7.01, "DD-PBE0": 9.91}}, "definitions": "A cell's barrier is the highest top on the lowest chain of hops found that takes the guest from its lowest site to a site at least 10 Å away, and counts from the lowest site. The search, in r²SCAN, pulled the guest from the low sites in many directions, ran elastic bands between some of them, converged the saddles that mattered, and relaxed to both sides of each. The other methods were run only at the first site and r²SCAN's one or two highest tops, so they can miss their own highest. It's that atom's own barrier, with no field and no other defect. The charge is the whole cell's, and the barrier has no correction for its images. The film's strain energy is that of its atoms as they stand, with the guest taken away, over the untouched film. Its lasting change compares the last site with the first, each emptied and relaxed. Two of the film's atoms count as bonded up to 0.33 Å over their covalent radii's sum, unless both are Si, Ge, B or P and they share two or more N, O or C neighbours. A bond is listed as broken or made only if their distance also changes by over 0.5 Å, and a metal's contacts with metals, Si or Ge aren't listed.", "this_charge's_mean_energy_over_the_stablest_at_mid-gap_eV": {"r²SCAN": 0.0, "HSE06": 0.06}, "mean_barrier_eV": {"r²SCAN": 2.07, "r²SCAN+rVV10": 2.08, "PBEsol": 1.9, "HSE06": 2.15, "DD-PBE0": 2.37}, "methods_spread_percent_of_r²SCAN's": 23, "methods_agree_on_the_cells'_order": true, "rates": {"about": "log₁₀ of the rate a second of such a move, from each method's mean barrier, with an assumed prefactor of 10¹³ a second, no field, and the film and the charge unchanged. An error of 0.2 eV is 1.5 powers of ten at 400 °C.", "100 °C": {"r²SCAN": -15.0, "r²SCAN+rVV10": -15.1, "PBEsol": -12.7, "HSE06": -16.0, "DD-PBE0": -19.0, "r²SCAN's_slowest_and_fastest_cells": [-20.2, -9.7]}, "400 °C": {"r²SCAN": -2.5, "r²SCAN+rVV10": -2.6, "PBEsol": -1.2, "HSE06": -3.1, "DD-PBE0": -4.7, "r²SCAN's_slowest_and_fastest_cells": [-5.4, 0.4]}}, "by_cell": {"cell 1": {"search": "13 paths that a learned potential proposed, 273 pulls (18 of them drawing together atoms of the film that had lost a bond) and 15 bands met 109 sites and 39 converged saddles, in 15,778 force calls, of which the last 4,017 gained little or nothing.", "barrier_eV": {"r²SCAN": 1.68, "r²SCAN+rVV10": 1.71, "PBEsol": 1.64, "HSE06": 1.68, "DD-PBE0": 1.85}, "r²SCAN": {"lowest_site": {"film's_bonds_changed": {"broken": {"P–O": 1}, "made": {"B–O": 2}}, "neighbours_Å": "O 1.86, O 1.87, O 2.24, O 2.25, O 2.43", "guest's_Bader_charge_e": 1.46, "cell's_moment_μB": 0, "lowest_empty_level": {"over_the_film's_valence_edge_eV": 4.68, "share_on_the_guest": 0.39}, "film's_strain_energy_eV": 7.13, "atoms_within_3.6_Å_of_the_guest_xyz": "O 0.11 -1.29 1.33; O -0.55 1.56 -0.86; O 0.07 -1.18 -1.90; O 2.08 -0.61 -0.59; O -2.08 -1.11 -0.58; Si -1.54 -1.30 -2.11; Si 1.69 -1.30 -2.02; P 0.05 -2.81 1.25; O 2.75 1.56 0.61; P -1.13 2.68 -1.68; Si 3.36 0.15 0.11; Si -2.66 -2.26 0.45; O 1.09 -3.38 0.32; O -1.95 -0.05 -3.02"}, "highest_top": {"distance_from_the_lowest_site_Å": 1.5, "film's_bonds_changed_since_then": {"made": {"Si–O": 1}}, "neighbours_Å": "O 1.84, O 1.96, O 2.01, O 2.36", "guest's_Bader_charge_e": 1.41, "cell's_moment_μB": 0, "lowest_empty_level": {"over_the_film's_valence_edge_eV": 5.11, "share_on_the_guest": 0.27}, "film's_strain_energy_eV": 8.58, "atoms_within_3.6_Å_of_the_guest_xyz": "O -0.22 -0.44 1.77; O -0.39 0.38 -1.88; O 1.76 0.51 -0.83; O -2.33 -0.08 -0.37; O 0.39 -2.22 -1.07; Si 1.25 0.24 -2.42; P -0.56 -1.93 1.92; Si -1.99 0.05 -1.99; O 0.48 -2.82 1.27; Si 2.87 1.39 0.03; O -1.97 -2.17 1.28; O -1.38 2.84 -1.02; Si -3.11 -1.09 0.67; B 0.88 -3.27 -0.14; B 0.56 -2.32 -2.43; O 1.01 -1.22 -3.10; O 2.16 2.73 0.54; O 3.31 0.48 1.27"}, "hops": [{"top_eV": 1.68, "neighbours_at_the_top_Å": "O 1.84, O 1.96, O 2.01, O 2.36", "next_site_eV": 0.9, "neighbours_there_Å": "O 1.91, O 1.96, O 2.05, O 2.13, O 2.39", "guest_moves_Å": 3.7, "film's_largest_move_Å": 1.6, "lesser_sites_passed": 2}, {"top_eV": 1.59, "neighbours_at_the_top_Å": "O 2.02, O 2.03, O 2.03, O 2.04, O 2.46", "next_site_eV": 0.02, "neighbours_there_Å": "O 1.97, O 2.06, P 2.31, O 2.38", "guest_moves_Å": 4.3, "film's_largest_move_Å": 1.7, "lesser_sites_passed": 4}, {"top_eV": 1.36, "neighbours_at_the_top_Å": "O 1.89, O 1.91, O 2.03, O 2.42", "next_site_eV": 0.6, "neighbours_there_Å": "O 1.85, O 1.89, O 2.10", "guest_moves_Å": 2.5, "film's_largest_move_Å": 1.2, "lesser_sites_passed": 3}, {"top_eV": 1.22, "neighbours_at_the_top_Å": "O 1.85, O 1.94, O 2.04, O 2.38", "next_site_eV": 1.06, "neighbours_there_Å": "O 1.84, O 2.01, O 2.15, O 2.21, O 2.41", "guest_moves_Å": 2.4, "film's_largest_move_Å": 1.0}, {"top_eV": 1.29, "top_is": "the highest point of a pull or a band, as no saddle converged", "neighbours_at_the_top_Å": "O 1.81, O 2.02, O 2.13, O 2.31, O 2.46", "next_site_eV": 1.08, "neighbours_there_Å": "O 1.83, O 1.98, O 2.20, O 2.26, O 2.42", "guest_moves_Å": 0.2, "film's_largest_move_Å": 0.6, "lesser_sites_passed": 1}, {"top_eV": 1.68, "neighbours_at_the_top_Å": "O 1.91, O 1.97, O 2.17, O 2.23, O 2.31", "next_site_eV": 1.47, "neighbours_there_Å": "O 1.86, O 1.91, O 2.05", "guest_moves_Å": 2.8, "film's_largest_move_Å": 0.8}], "film's_bonds_changed_at_the_end": {"broken": {"B–O": 1}, "made": {"Si–O": 1}}, "lasting_change_in_the_film_eV": 0.0}}, "cell 2": {"search": "7 paths that a learned potential proposed, 154 pulls (11 of them drawing together atoms of the film that had lost a bond) and 20 bands met 56 sites and 11 converged saddles, in 9,666 force calls, of which the last 4,055 gained little or nothing.", "barrier_eV": {"r²SCAN": 2.46, "r²SCAN+rVV10": 2.45, "PBEsol": 2.16, "HSE06": 2.62, "DD-PBE0": 2.88}, "r²SCAN": {"lowest_site": {"film's_bonds_changed": {"broken": {"P–O": 1}}, "neighbours_Å": "O 1.84, O 1.84, O 1.92", "guest's_Bader_charge_e": 1.35, "cell's_moment_μB": 0, "highest_filled_level": {"over_the_film's_valence_edge_eV": 1.53, "share_on_the_guest": 0.05}, "film's_strain_energy_eV": 6.61, "atoms_within_3.6_Å_of_the_guest_xyz": "O -0.77 1.60 0.47; O 1.81 0.04 -0.35; O -0.65 -1.61 -0.83; P -0.46 2.81 -0.47; Si 2.41 -0.50 -1.69; P 0.11 -2.39 -1.86; O -0.75 2.16 -1.99; O 1.19 2.80 -0.64; O 1.54 -1.89 -2.12; O -3.02 0.86 -1.66"}, "highest_top": {"distance_from_the_lowest_site_Å": 1.3, "film's_bonds_changed_since_then": {"made": {"P–O": 1}}, "neighbours_Å": "O 1.89, O 2.20, P 2.26", "guest's_Bader_charge_e": 0.95, "cell's_moment_μB": 0, "lowest_empty_level": {"over_the_film's_valence_edge_eV": 5.22, "share_on_the_guest": 0.35}, "film's_strain_energy_eV": 4.85, "atoms_within_3.6_Å_of_the_guest_xyz": "O 0.12 -1.83 -0.48; O -1.63 0.88 -1.19; P 1.56 1.62 0.18; O 2.79 0.46 -0.02; O 0.56 2.27 -1.64; Si -0.58 1.49 -2.38; O -2.70 0.06 0.98; O 1.33 2.01 1.60; Si -2.72 1.29 -0.07; P 1.12 -2.41 -1.43; O -0.08 0.07 -3.06; O -1.33 -1.52 2.50; O 2.48 -1.70 -1.46; Si -2.46 -0.34 2.52"}, "hops": [{"top_eV": 2.23, "neighbours_at_the_top_Å": "O 1.76, O 1.78", "next_site_eV": 0.85, "neighbours_there_Å": "O 1.81, O 1.82, P 2.28", "guest_moves_Å": 2.4, "film's_largest_move_Å": 2.8, "lesser_sites_passed": 2}, {"top_eV": 1.52, "neighbours_at_the_top_Å": "O 1.76, O 1.89, P 2.30", "next_site_eV": 0.62, "neighbours_there_Å": "O 1.86, O 2.03, P 2.22", "guest_moves_Å": 1.5, "film's_largest_move_Å": 2.0}, {"top_eV": 2.46, "neighbours_at_the_top_Å": "O 1.89, O 2.20, P 2.26", "next_site_eV": 0.39, "neighbours_there_Å": "none (the nearest is O at 3.22)", "guest_moves_Å": 4.2, "film's_largest_move_Å": 2.5}, {"top_eV": 1.96, "top_is": "the highest point of a pull or a band, as no saddle converged", "neighbours_at_the_top_Å": "O 2.13", "next_site_eV": 0.37, "neighbours_there_Å": "none (the nearest is O at 3.15)", "guest_moves_Å": 1.6, "film's_largest_move_Å": 0.1}, {"top_eV": 1.95, "neighbours_at_the_top_Å": "O 2.01, Si 2.82", "next_site_eV": 0.75, "neighbours_there_Å": "none (the nearest is B at 2.83)", "guest_moves_Å": 11.6, "film's_largest_move_Å": 0.3, "lesser_sites_passed": 6}, {"top_eV": 1.89, "neighbours_at_the_top_Å": "none (the nearest is O at 2.54)", "next_site_eV": 0.97, "neighbours_there_Å": "none (the nearest is O at 2.92)", "guest_moves_Å": 4.9, "film's_largest_move_Å": 1.3}], "film's_bonds_changed_at_the_end": {"made": {"P–O": 1}}, "lasting_change_in_the_film_eV": 0.11}}}, "run_times": ["further relaxations at one charge, in r²SCAN at the searches' cutoff, in our DFT code, 2 runs (114 atoms): 1,410 to 1,432 s each on 8 vCPUs (AMD EPYC).", "a stretch of the search for hops, in r²SCAN at the searches' cutoff, in our DFT code, 7 runs (114 atoms): 933 to 7,486 s each on 16 vCPUs (AMD EPYC, AMD EPYC 9755, Intel Xeon).", "searches for saddles and their ends with a learned potential, and not DFT, 4 runs (114 atoms): 360 to 405 s each on one shared H100.", "saddles from proposed paths, in r²SCAN at the searches' cutoff, in our DFT code, 2 runs (114 atoms): 5,223 to 5,775 s each on 8 vCPUs (AMD EPYC 9755, Intel Xeon).", "single points in r²SCAN, with the search for lower states, in our DFT code, 8 runs (113 to 114 atoms): 51 to 800 s each on 8 vCPUs (AMD EPYC, AMD EPYC 9755, Intel Xeon).", "single points in r²SCAN, then r²SCAN+rVV10, then PBEsol, with the search for lower states, in our DFT code, 5 runs (114 atoms): 71 to 223 s each on 8 vCPUs (AMD EPYC 9755, Intel Xeon).", "single points in HSE06, then DD-PBE0, with the search for lower states, in our DFT code, 5 runs (114 atoms): 15 to 17 s each on one H100.", "relaxations of the film with the guest taken out, in r²SCAN at the searches' cutoff, in our DFT code, 2 runs (113 atoms): 599 to 951 s each on 4 vCPUs (AMD EPYC 9755, Intel Xeon).", "bands that could complete a lower chain, in r²SCAN at the searches' cutoff, in our DFT code (114 atoms): 44 s on one H100."]}